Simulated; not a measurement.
{"material": "amorphous Sb₁₈Ge₇Te₇₅", "family": "selector and phase-change alloys", "design": {"base": "Te", "second": "Ge", "second_percent": 7, "third": "Sb", "third_percent": 18, "fourth": null, "fourth_percent": 0}, "nominal_atomic_percent": {"Ge": 7.0, "Sb": 18.0, "Te": 75.0}, "method": "One cell of this glass, which learned potentials quenched from the melt and DFT then relaxed. One cell's values scatter about the glass's. The melts were cooled under a load, which was chosen to bring six trial glasses near their measured densities. So fast a quench leaves more disorder than a real glass has, and the composition may really crystallise or unmix. VASP then calculated the cells in r²SCAN+rVV10 at one k-point, without spin. A cell counts as relaxed if no force is over 0.15 eV/Å. A learned potential proposes how the ions follow a strain or a field, and directions in which it slides are pinned. That can leave one cell's modulus a fifth too high. The moduli are Voigt's averages, an upper bound. Neighbours are counted within 0.4 Å of the sum of their covalent radii but not across four-membered rings, and their means are over the atoms. The mean bond length averages each kind of bond's median. The formation energy is from the elements' crystals and molecules, whose runs had their own cutoff and k-meshes, with no correction. The electrons' responses are plain r²SCAN's. The spectrum is of independent electrons on a finer mesh, with the empty bands raised by HSE06's shift. Tauc's line is fitted where α is 100,000 to 400,000 per cm. The index is at 1550 nm, from that spectrum alone. The index leaves out the defects' absorption, below the Tauc gap or under 0.25 eV in r²SCAN. A nearly gapless cell's index can be a fifth from the others'.", "check_against_measurements": {"summary": "Against measurements on chalcogenide films and glasses, this method's mean error, and its root-mean-square error in a change, were: density 3% low and 4% (32 cases, and 1 with no value); Young's modulus 14% low and 20% (32 cases); index 7% high and 11% (18 cases); dielectric constant κ 4% high and 24% (8 cases, and 2 with no value); Tauc gap 22% low and 29% (27 cases). Over amorphous materials of all sorts, they were 1% high and 2% for 50 bond lengths, and 1% high and 13% for 53 coordination numbers. Between like materials the Tauc gap did no better than predicting no change. There were too few cases to judge dielectric constant κ. No formation energy or thermal conductivity was compared.", "properties": {"density": {"bar": "met", "least_change_taken_as_resolved": "10%"}, "Young's modulus": {"bar": "missed, with an error in a change of 20%, against a bar of 13% and 44% for predicting no change", "least_change_taken_as_resolved": "22%"}, "refractive index": {"bar": "missed, with an error in a change of 11%, against a bar of 3.5% and 22% for predicting no change", "least_change_taken_as_resolved": "13%"}, "mean bond length": {"bar": "missed, with an error in a change of 2.7% among films, against a bar of 2% and 22% for predicting no change", "least_change_taken_as_resolved": "4%"}, "mean coordination number": {"bar": "missed, with an error in a change of 13% (15% among films), against a bar of 10% and 69% for predicting no change", "least_change_taken_as_resolved": "17%"}}, "failed": {"Tauc gap, between like materials": "an error in a change of 29%, against a bar of 9% and 24% for predicting no change"}}, "atoms_in_the_cell": {"Ge": 7, "Sb": 18, "Te": 75}, "density_g_per_cm3": 5.787, "youngs_modulus_gpa": 21.86, "mean_coordination": 2.6, "mean_bond_length_angstrom": 2.844, "formation_energy_ev_per_atom": 0.039, "bulk_modulus_gpa": 16.814, "shear_modulus_gpa": 8.517, "failures": [], "structure_from_the_learned_potential": {"cubic_cell_side_angstrom": 15.062, "positions_angstrom": {"Ge": [[10.564, 7.144, 4.285], [1.803, 13.89, 1.756], [10.203, 5.493, 8.504], [12.077, 9.711, 13.153], [12.841, 6.308, 4.757], [3.547, 2.745, 6.375], [10.026, 11.9, 10.532]], "Sb": [[14.206, 0.353, 4.505], [14.282, 12.384, 14.826], [12.552, 2.226, 12.2], [6.407, 1.592, 9.732], [0.429, 8.707, 7.106], [0.694, 8.317, 12.689], [4.552, 6.97, 6.095], [5.89, 4.106, 13.044], [10.616, 5.868, 12.457], [9.065, 9.317, 1.547], [9.751, 12.893, 14.224], [0.778, 12.005, 3.455], [7.448, 13.12, 7.821], [2.42, 5.039, 3.177], [3.035, 10.676, 0.231], [7.618, 5.704, 2.332], [2.926, 3.991, 10.188], [7.339, 2.127, 5.736]], "Te": [[4.816, 14.349, 8.166], [1.365, 13.951, 5.522], [14.243, 7.869, 3.294], [10.397, 6.473, 1.748], [1.931, 13.315, 14.235], [6.948, 8.67, 5.601], [1.971, 1.428, 8.156], [12.784, 7.29, 13.743], [13.394, 3.966, 3.814], [1.826, 6.151, 14.277], [9.46, 13.191, 4.211], [5.037, 0.536, 5.53], [0.79, 6.846, 10.284], [11.094, 7.858, 7.789], [7.731, 13.094, 10.912], [13.969, 9.751, 9.235], [5.56, 3.672, 7.994], [4.488, 6.039, 11.413], [13.234, 0.478, 14.434], [2.523, 11.081, 7.394], [8.485, 0.714, 3.388], [0.581, 4.184, 11.884], [1.718, 5.365, 5.982], [13.486, 6.395, 7.269], [2.58, 2.228, 3.603], [9.916, 9.562, 11.709], [5.229, 4.859, 4.26], [13.195, 13.202, 3.057], [8.752, 0.585, 7.619], [10.387, 3.821, 6.348], [3.747, 3.829, 0.126], [3.665, 9.025, 8.908], [12.687, 1.614, 8.285], [12.133, 14.758, 6.377], [0.75, 1.257, 1.732], [7.865, 12.134, 1.4], [7.935, 6.061, 9.719], [10.807, 15.018, 0.657], [7.714, 0.342, 13.18], [3.06, 9.892, 12.482], [10.722, 2.412, 3.428], [12.082, 4.825, 10.278], [0.302, 9.931, 0.822], [14.779, 5.017, 1.606], [15.043, 0.135, 11.009], [8.553, 5.902, 5.474], [10.502, 11.577, 7.959], [14.1, 11.16, 12.195], [10.297, 9.761, 4.058], [8.243, 3.556, 11.097], [6.521, 8.331, 2.613], [13.811, 9.929, 5.207], [5.861, 10.572, 9.737], [4.191, 1.863, 11.607], [10.391, 0.786, 11.088], [1.026, 1.509, 13.13], [3.709, 7.67, 0.734], [7.916, 2.513, 0.013], [4.124, 12.949, 10.757], [11.833, 13.452, 11.677], [1.583, 12.69, 9.636], [5.439, 14.481, 14.883], [11.558, 10.911, 0.364], [4.288, 13.865, 2.448], [11.254, 3.757, 14.208], [14.895, 2.91, 7.12], [6.95, 12.431, 4.982], [2.81, 8.428, 4.396], [7.514, 6.245, 14.387], [5.58, 2.188, 1.508], [6.023, 11.753, 14.29], [13.242, 12.261, 8.033], [3.869, 10.975, 3.455], [5.533, 8.223, 13.701], [7.947, 8.916, 8.366]]}}, "structure_relaxed_by_dft": {"cubic_cell_side_angstrom": 15.213, "positions_angstrom": {"Ge": [[10.824, 7.343, 4.294], [2.084, 13.9, 1.821], [10.302, 5.54, 8.483], [12.171, 9.79, 13.199], [13.084, 6.391, 4.74], [3.452, 2.481, 7.259], [10.175, 12.143, 10.609]], "Sb": [[14.479, 0.311, 4.252], [14.399, 12.495, 15.023], [12.523, 2.2, 12.584], [6.408, 1.564, 10.011], [0.482, 8.655, 7.102], [0.806, 8.369, 12.55], [4.842, 6.973, 6.148], [6.059, 4.323, 13.063], [10.646, 5.992, 12.427], [9.232, 9.136, 1.46], [9.932, 12.871, 14.531], [0.966, 12.012, 3.508], [7.476, 13.386, 7.934], [2.478, 5.025, 2.567], [3.046, 10.779, 0.057], [7.73, 5.607, 2.671], [2.815, 4.251, 10.432], [7.228, 2.385, 5.964]], "Te": [[4.79, 14.481, 8.297], [1.293, 14.059, 5.561], [14.504, 7.977, 3.268], [10.632, 6.605, 1.778], [1.911, 13.495, 14.396], [7.11, 8.804, 5.612], [1.691, 1.197, 9.11], [12.878, 7.341, 13.661], [13.459, 4.103, 3.555], [1.989, 6.299, 14.237], [9.349, 13.542, 4.117], [4.87, 0.906, 5.535], [1.021, 6.875, 10.169], [11.199, 7.968, 7.827], [7.881, 13.31, 11.056], [14.214, 10.127, 9.081], [5.589, 3.69, 8.315], [4.55, 6.223, 11.526], [13.188, 0.642, 14.939], [2.691, 10.867, 7.461], [8.296, 0.911, 3.511], [0.462, 4.245, 12.093], [2.3, 4.764, 6.39], [13.645, 6.421, 7.303], [1.869, 2.754, 4.115], [9.969, 9.802, 11.811], [5.353, 4.868, 4.223], [13.532, 13.145, 2.968], [8.699, 0.764, 7.79], [10.492, 3.924, 6.243], [3.594, 3.665, 0.275], [4.091, 8.98, 8.992], [12.569, 1.62, 8.362], [12.114, 15.044, 6.274], [1.023, 1.077, 1.864], [7.867, 12.223, 1.271], [8.013, 6.265, 9.642], [10.829, 15.019, 0.943], [7.851, 0.231, 13.537], [3.137, 10.018, 12.497], [10.57, 2.503, 3.3], [12.064, 4.731, 10.299], [0.33, 10.032, 0.742], [14.953, 5.147, 1.403], [15.14, 0.186, 11.302], [8.744, 6.095, 5.446], [10.571, 11.732, 8.003], [14.103, 11.339, 12.289], [10.398, 9.903, 3.966], [8.219, 3.676, 11.256], [6.681, 8.268, 2.596], [14.079, 9.978, 5.193], [5.99, 10.877, 9.927], [4.229, 2.047, 11.889], [10.255, 0.76, 11.545], [0.865, 1.74, 13.387], [3.864, 7.809, 0.504], [8.009, 2.637, 0.011], [4.186, 12.962, 10.718], [11.98, 13.646, 11.791], [1.261, 11.867, 9.606], [5.296, 14.629, 14.833], [11.767, 10.86, 0.374], [4.652, 13.775, 2.373], [11.214, 3.971, 14.35], [14.939, 2.842, 7.797], [7.014, 12.62, 5.137], [2.991, 8.459, 4.575], [7.736, 6.479, 14.46], [5.669, 2.173, 1.491], [6.04, 11.872, 14.318], [13.142, 12.711, 7.628], [4.106, 10.861, 3.362], [5.883, 8.477, 13.764], [8.241, 8.913, 8.338]]}}, "run_times": ["melt and quench on a learned NEP in LAMMPS, and an anneal on PET-MAD-S 1.6, 6 runs (100 atoms): 735 to 1,061 s each on 4 vCPUs (Intel Xeon).", "r²SCAN+rVV10 relaxation in VASP, 6 runs (100 atoms): 1,312 to 3,082 s each on 16 vCPUs (AMD EPYC, Intel Xeon).", "r²SCAN response to a field in VASP, with no result, 3 runs: 147 to 13,713 s each on 16 vCPUs (AMD EPYC).", "r²SCAN+rVV10 elastic constants in VASP, 6 runs (100 atoms): 1,225 to 2,331 s each on 16 vCPUs (AMD EPYC, Intel Xeon).", "HSE06 levels in VASP, 4 runs (100 atoms): 247 to 347 s each on 16 vCPUs (AMD EPYC, Intel Xeon).", "r²SCAN optical spectrum in VASP, 4 runs (100 atoms): 481 to 1,115 s each on 16 vCPUs (AMD EPYC, Intel Xeon).", "r²SCAN response to a field in VASP (100 atoms): 8,741 s on 16 vCPUs (AMD EPYC)."]}